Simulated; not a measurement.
{"series": "Selective deposition: benzaldehyde on each surface", "what_changes": "the surface", "about": "These values are gathered from the members' own records, and the series may have further members that aren't given here. A pair of members is compared in the methods that have both. The methods disagree on it if two put it in opposite orders, each by more than any stated margin, and it's otherwise too close to tell if one is within that margin. Signs are counted likewise. A percentage is null where the mean size is within the margin. Agreement between methods doesn't show that they're right.", "quantities": [{"quantity": "the whole molecule's adsorption energy, in eV", "methods_and_checks": ["Plane-wave PAW DFT on slabs in the DFT code. Learned potentials proposed the structures, r²SCAN+rVV10 converged them, and any other method is a single point on those. Energies have no zero-point terms. The fastest of the searched reactions is taken for each member, by transition-state theory at 250 °C and 10 Pa, so its sort can change along the series. No rate can exceed the gas's collisions with a site. A star marks what is bound to the surface, and an amorphous face is one small patch, whose sites may not be typical. A product can fall back until its by-product leaves, or until a further step uses it up, which is assumed to take a second. An H atom that splits off an arriving molecule on a metal is assumed not to return. This method's transition states missed our check against measurements: r²SCAN+rVV10 put 18 of 19, mostly of small molecules on silicon and metals, lower against the gas than experiments do, and was off by 0.38 eV on average (76% of their mean size, or 3.7 decades in a rate at 250 °C), and rev-vdW-DF2 by 0.30 eV (59%). A second check judged r²SCAN+rVV10's mean errors by pass marks that we fixed beforehand. Its measurements are mostly of small molecules, and its desorptions mostly of weakly bound ones, near 200 K. The 55 free-energy barriers to desorption from metals were 22% off, mostly too high, which passes, but is no better than guessing one value for all (rev-vdW-DF2 was 30% off, mostly too low, and misses). Without Au and Ag r²SCAN+rVV10's error is 32%, which would miss. The 31 on bare oxides and graphite were 18% off, which passes (rev-vdW-DF2 was 29% off, and misses). The 20 prefactors of desorption were 1.5 decades off, mostly too high, which only just passes, but is no better than guessing one value for all. The 16 free-energy barriers to a first reaction on metals were 26% off, mostly too low, which misses (rev-vdW-DF2 was 26% off, mostly too low, and misses). The 14 free-energy barriers to a layer's decomposition on metals were 51% off, mostly too high, which misses, and is no better than guessing one value for all (rev-vdW-DF2 was 50% off, and misses). The worst was four times too high, in a perfect layer that left its fragments no free site, and 3 more layers gave no value. The 10 chances that a precursor reacts at a collision were 4.2 decades off, too high in 8, which misses, and is no better than guessing one value for all (rev-vdW-DF2 was 4.0 decades off, too high in 8, and misses). About half of those references are our estimates from the dose that saturates a face, whereas the calculation is for its best site. The 12 chances that H₂ or CH₄ reacts at a collision with a metal were 1.6 decades off, too high in 12, which passes (rev-vdW-DF2 was 1.0 decades off, too high in 10, and passes). The 43 full layers' densities were 27% off, which misses. On metals the outcome was right for 42 of 43 molecules that react on heating, and 18 of 27 that leave whole, which misses. Another 5 of its slowest cases hadn't ended. No rate was checked for a precursor of Mo, Ru or Hf, on a native oxide, or for any precursor on a layer. These are calculated steps on ideal slabs, and no forecast of whether or where a film grows, even where the methods agree. A rule that we built on such steps called 22 of 50 published cases of selective deposition rightly (44%), where always saying “no selectivity” gets 25."], "members": [{"member": "amorphous Al₂O₃ with 7.2 OH per nm²", "r²SCAN+rVV10": -1.22, "rev-vdW-DF2": -1.08, "optB88-vdW": -1.3, "HSE06-D3(BJ)": -1.21, "ωB97M-V": -1.23}, {"member": "amorphous HfO₂ with 6.7 OH per nm²", "r²SCAN+rVV10": -1.41, "rev-vdW-DF2": -1.15, "optB88-vdW": -1.4, "HSE06-D3(BJ)": -1.47, "ωB97M-V": -1.48}, {"member": "amorphous SiO₂ with 4.1 OH per nm²", "r²SCAN+rVV10": -1.34, "rev-vdW-DF2": -1.26, "optB88-vdW": -1.52, "HSE06-D3(BJ)": -1.42, "ωB97M-V": -1.31}, {"member": "amorphous Si₃N₄ with 4.3 NH₂ and 4.3 NH per nm²", "r²SCAN+rVV10": -0.83, "rev-vdW-DF2": -0.73, "optB88-vdW": -0.89, "HSE06-D3(BJ)": -0.89, "ωB97M-V": -0.85}, {"member": "bare Cu(111)", "r²SCAN+rVV10": -1.09, "rev-vdW-DF2": -0.46, "optB88-vdW": -0.39}, {"member": "bare Mo(110)", "r²SCAN+rVV10": -4.69, "rev-vdW-DF2": -4.22, "optB88-vdW": -3.94}, {"member": "bare Ru(0001)", "r²SCAN+rVV10": -3.85, "rev-vdW-DF2": -3.34, "optB88-vdW": -3.06}, {"member": "bare W(110)", "r²SCAN+rVV10": -4.88, "rev-vdW-DF2": -4.23, "optB88-vdW": -3.87}, {"member": "methylated amorphous SiO₂ (a model of SiOCH), with 2.8 Si–CH₃ and 1.4 OH per nm²", "note": "The search for poses also met a reacted state (benzaldehyde → C₇H₆O(CH₃)*, with what it took from the face in brackets) at about -1.9 eV in r²SCAN+rVV10, below the bound molecule and every product on the surface that is given. No path to it is given, so the molecule may be held more firmly than these values and rates suggest.", "r²SCAN+rVV10": -0.85, "rev-vdW-DF2": -0.78, "optB88-vdW": -1.01, "HSE06-D3(BJ)": -0.92, "ωB97M-V": -0.89}]}, {"quantity": "the energy of the fastest reaction's top, from the reactants, in eV", "methods_and_checks": ["Plane-wave PAW DFT on slabs in the DFT code. Learned potentials proposed the structures, r²SCAN+rVV10 converged them, and any other method is a single point on those. Energies have no zero-point terms. The fastest of the searched reactions is taken for each member, by transition-state theory at 250 °C and 10 Pa, so its sort can change along the series. No rate can exceed the gas's collisions with a site. A star marks what is bound to the surface, and an amorphous face is one small patch, whose sites may not be typical. A product can fall back until its by-product leaves, or until a further step uses it up, which is assumed to take a second. An H atom that splits off an arriving molecule on a metal is assumed not to return. This method's transition states missed our check against measurements: r²SCAN+rVV10 put 18 of 19, mostly of small molecules on silicon and metals, lower against the gas than experiments do, and was off by 0.38 eV on average (76% of their mean size, or 3.7 decades in a rate at 250 °C), and rev-vdW-DF2 by 0.30 eV (59%). A second check judged r²SCAN+rVV10's mean errors by pass marks that we fixed beforehand. Its measurements are mostly of small molecules, and its desorptions mostly of weakly bound ones, near 200 K. The 55 free-energy barriers to desorption from metals were 22% off, mostly too high, which passes, but is no better than guessing one value for all (rev-vdW-DF2 was 30% off, mostly too low, and misses). Without Au and Ag r²SCAN+rVV10's error is 32%, which would miss. The 31 on bare oxides and graphite were 18% off, which passes (rev-vdW-DF2 was 29% off, and misses). The 20 prefactors of desorption were 1.5 decades off, mostly too high, which only just passes, but is no better than guessing one value for all. The 16 free-energy barriers to a first reaction on metals were 26% off, mostly too low, which misses (rev-vdW-DF2 was 26% off, mostly too low, and misses). The 14 free-energy barriers to a layer's decomposition on metals were 51% off, mostly too high, which misses, and is no better than guessing one value for all (rev-vdW-DF2 was 50% off, and misses). The worst was four times too high, in a perfect layer that left its fragments no free site, and 3 more layers gave no value. The 10 chances that a precursor reacts at a collision were 4.2 decades off, too high in 8, which misses, and is no better than guessing one value for all (rev-vdW-DF2 was 4.0 decades off, too high in 8, and misses). About half of those references are our estimates from the dose that saturates a face, whereas the calculation is for its best site. The 12 chances that H₂ or CH₄ reacts at a collision with a metal were 1.6 decades off, too high in 12, which passes (rev-vdW-DF2 was 1.0 decades off, too high in 10, and passes). The 43 full layers' densities were 27% off, which misses. On metals the outcome was right for 42 of 43 molecules that react on heating, and 18 of 27 that leave whole, which misses. Another 5 of its slowest cases hadn't ended. No rate was checked for a precursor of Mo, Ru or Hf, on a native oxide, or for any precursor on a layer. These are calculated steps on ideal slabs, and no forecast of whether or where a film grows, even where the methods agree. A rule that we built on such steps called 22 of 50 published cases of selective deposition rightly (44%), where always saying “no selectivity” gets 25."], "members": [{"member": "amorphous Al₂O₃ with 7.2 OH per nm²", "note": "O–H* + benzaldehyde → O–(benzaldehyde·H)*. A path with no barrier was found. Its path starts from a shallow minimum 1.08 eV above the bound molecule in r²SCAN+rVV10, so a molecule that has settled needs at least that much."}, {"member": "amorphous HfO₂ with 6.7 OH per nm²", "note": "benzaldehyde → benzaldehyde*, bound by its C and its O.", "r²SCAN+rVV10": -0.83, "rev-vdW-DF2": -0.6, "optB88-vdW": -0.8, "HSE06-D3(BJ)": -0.87, "ωB97M-V": -0.82}, {"member": "amorphous SiO₂ with 4.1 OH per nm²", "note": "O–H* + benzaldehyde → O–(benzaldehyde·H)*.", "r²SCAN+rVV10": 0.11, "rev-vdW-DF2": 0.07, "optB88-vdW": -0.18, "HSE06-D3(BJ)": 0.1, "ωB97M-V": 0.23}, {"member": "amorphous Si₃N₄ with 4.3 NH₂ and 4.3 NH per nm²", "note": "benzaldehyde → C₇H₆O*, with new covalent bonds.", "r²SCAN+rVV10": 0.33, "rev-vdW-DF2": 0.38, "optB88-vdW": 0.34, "HSE06-D3(BJ)": 0.32, "ωB97M-V": 0.36}, {"member": "bare Cu(111)", "note": "benzaldehyde → C₇H₅O* + H*, by C–H scission.", "r²SCAN+rVV10": -0.02, "rev-vdW-DF2": 0.36, "optB88-vdW": 0.34}, {"member": "bare Mo(110)", "note": "benzaldehyde → C₇H₅O* + H*, by C–H scission.", "r²SCAN+rVV10": -3.97, "rev-vdW-DF2": -3.55, "optB88-vdW": -3.24}, {"member": "bare Ru(0001)", "note": "benzaldehyde → C₇H₅O* + H*, by C–H scission.", "r²SCAN+rVV10": -3.41, "rev-vdW-DF2": -2.88, "optB88-vdW": -2.53}, {"member": "bare W(110)", "note": "benzaldehyde → C₇H₅O* + H*, by C–H scission.", "r²SCAN+rVV10": -4.19, "rev-vdW-DF2": -3.61, "optB88-vdW": -3.21}, {"member": "methylated amorphous SiO₂ (a model of SiOCH), with 2.8 Si–CH₃ and 1.4 OH per nm²", "note": "O–H* + benzaldehyde → O–(benzaldehyde·H)*. The search for poses also met a reacted state (benzaldehyde → C₇H₆O(CH₃)*, with what it took from the face in brackets) at about -1.9 eV in r²SCAN+rVV10, below the bound molecule and every product on the surface that is given. No path to it is given, so the molecule may be held more firmly than these values and rates suggest.", "r²SCAN+rVV10": 0.72, "rev-vdW-DF2": 0.67, "optB88-vdW": 0.46, "HSE06-D3(BJ)": 0.74, "ωB97M-V": 0.85}]}, {"quantity": "the fastest reaction's effective free-energy barrier G at 250 °C and 10 Pa, in eV, such that its rate for a site is (kT/h) exp(−G/kT)", "methods_and_checks": ["Plane-wave PAW DFT on slabs in the DFT code. Learned potentials proposed the structures, r²SCAN+rVV10 converged them, and any other method is a single point on those. Energies have no zero-point terms. The fastest of the searched reactions is taken for each member, by transition-state theory at 250 °C and 10 Pa, so its sort can change along the series. No rate can exceed the gas's collisions with a site. A star marks what is bound to the surface, and an amorphous face is one small patch, whose sites may not be typical. A product can fall back until its by-product leaves, or until a further step uses it up, which is assumed to take a second. An H atom that splits off an arriving molecule on a metal is assumed not to return. This method's transition states missed our check against measurements: r²SCAN+rVV10 put 18 of 19, mostly of small molecules on silicon and metals, lower against the gas than experiments do, and was off by 0.38 eV on average (76% of their mean size, or 3.7 decades in a rate at 250 °C), and rev-vdW-DF2 by 0.30 eV (59%). A second check judged r²SCAN+rVV10's mean errors by pass marks that we fixed beforehand. Its measurements are mostly of small molecules, and its desorptions mostly of weakly bound ones, near 200 K. The 55 free-energy barriers to desorption from metals were 22% off, mostly too high, which passes, but is no better than guessing one value for all (rev-vdW-DF2 was 30% off, mostly too low, and misses). Without Au and Ag r²SCAN+rVV10's error is 32%, which would miss. The 31 on bare oxides and graphite were 18% off, which passes (rev-vdW-DF2 was 29% off, and misses). The 20 prefactors of desorption were 1.5 decades off, mostly too high, which only just passes, but is no better than guessing one value for all. The 16 free-energy barriers to a first reaction on metals were 26% off, mostly too low, which misses (rev-vdW-DF2 was 26% off, mostly too low, and misses). The 14 free-energy barriers to a layer's decomposition on metals were 51% off, mostly too high, which misses, and is no better than guessing one value for all (rev-vdW-DF2 was 50% off, and misses). The worst was four times too high, in a perfect layer that left its fragments no free site, and 3 more layers gave no value. The 10 chances that a precursor reacts at a collision were 4.2 decades off, too high in 8, which misses, and is no better than guessing one value for all (rev-vdW-DF2 was 4.0 decades off, too high in 8, and misses). About half of those references are our estimates from the dose that saturates a face, whereas the calculation is for its best site. The 12 chances that H₂ or CH₄ reacts at a collision with a metal were 1.6 decades off, too high in 12, which passes (rev-vdW-DF2 was 1.0 decades off, too high in 10, and passes). The 43 full layers' densities were 27% off, which misses. On metals the outcome was right for 42 of 43 molecules that react on heating, and 18 of 27 that leave whole, which misses. Another 5 of its slowest cases hadn't ended. No rate was checked for a precursor of Mo, Ru or Hf, on a native oxide, or for any precursor on a layer. These are calculated steps on ideal slabs, and no forecast of whether or where a film grows, even where the methods agree. A rule that we built on such steps called 22 of 50 published cases of selective deposition rightly (44%), where always saying “no selectivity” gets 25."], "members": [{"member": "amorphous Al₂O₃ with 7.2 OH per nm²", "note": "O–H* + benzaldehyde → O–(benzaldehyde·H)*. A path with no barrier was found. Its path starts from a shallow minimum 1.08 eV above the bound molecule in r²SCAN+rVV10, so a molecule that has settled needs at least that much. No value is given, since a reaction is crossed far faster than any lasts, so that the rate would rest on what happens next."}, {"member": "amorphous HfO₂ with 6.7 OH per nm²", "note": "benzaldehyde → benzaldehyde*, bound by its C and its O. No value is given, since a reaction is crossed far faster than any lasts, so that the rate would rest on what happens next."}, {"member": "amorphous SiO₂ with 4.1 OH per nm²", "note": "O–H* + benzaldehyde → O–(benzaldehyde·H)*. No value is given, since a reaction is crossed far faster than any lasts, so that the rate would rest on what happens next."}, {"member": "amorphous Si₃N₄ with 4.3 NH₂ and 4.3 NH per nm²", "note": "benzaldehyde → C₇H₆O*, with new covalent bonds. In r²SCAN+rVV10 that rate is 10^-6.1 s⁻¹.", "r²SCAN+rVV10": 1.99, "rev-vdW-DF2": 2.04, "optB88-vdW": 2.0, "HSE06-D3(BJ)": 1.98, "ωB97M-V": 2.02}, {"member": "bare Cu(111)", "note": "benzaldehyde → C₇H₅O* + H*, by C–H scission. In r²SCAN+rVV10 that rate is 10^1.3 s⁻¹. By r²SCAN+rVV10 at 250 °C its H could return within a second, so its rate holds only if that H is carried off.", "r²SCAN+rVV10": 1.22, "rev-vdW-DF2": 1.59, "optB88-vdW": 1.58}, {"member": "bare Mo(110)", "note": "benzaldehyde → C₇H₅O* + H*, by C–H scission. In r²SCAN+rVV10 that rate is 10^4.3 s⁻¹. By r²SCAN+rVV10 at 250 °C its H could return within a second, so its rate holds only if that H is carried off. Even unreacted, the molecule stays bound for over a second.", "r²SCAN+rVV10": 0.9, "rev-vdW-DF2": 0.9, "optB88-vdW": 0.9}, {"member": "bare Ru(0001)", "note": "benzaldehyde → C₇H₅O* + H*, by C–H scission. In r²SCAN+rVV10 that rate is 10^4.3 s⁻¹. By r²SCAN+rVV10 at 250 °C its H could return within a second, so its rate holds only if that H is carried off. Even unreacted, the molecule stays bound for over a second.", "r²SCAN+rVV10": 0.9, "rev-vdW-DF2": 0.9, "optB88-vdW": 0.9}, {"member": "bare W(110)", "note": "benzaldehyde → C₇H₅O* + H*, by C–H scission. In r²SCAN+rVV10 that rate is 10^4.3 s⁻¹. Even unreacted, the molecule stays bound for over a second.", "r²SCAN+rVV10": 0.9, "rev-vdW-DF2": 0.9, "optB88-vdW": 0.9}, {"member": "methylated amorphous SiO₂ (a model of SiOCH), with 2.8 Si–CH₃ and 1.4 OH per nm²", "note": "O–H* + benzaldehyde → O–(benzaldehyde·H)*. In r²SCAN+rVV10 that rate is 10^-10.0 s⁻¹. By r²SCAN+rVV10 at 250 °C its product mostly falls back, so its rate rests on the assumed further step, and would be higher if that is quicker. The search for poses also met a reacted state (benzaldehyde → C₇H₆O(CH₃)*, with what it took from the face in brackets) at about -1.9 eV in r²SCAN+rVV10, below the bound molecule and every product on the surface that is given. No path to it is given, so the molecule may be held more firmly than these values and rates suggest.", "r²SCAN+rVV10": 2.39, "rev-vdW-DF2": 2.48, "optB88-vdW": 2.33, "HSE06-D3(BJ)": 2.33, "ωB97M-V": 2.43}]}, {"quantity": "the fastest reaction's barrier from the bound molecule, in eV", "methods_and_checks": ["Plane-wave PAW DFT on slabs in the DFT code. Learned potentials proposed the structures, r²SCAN+rVV10 converged them, and any other method is a single point on those. Energies have no zero-point terms. The fastest of the searched reactions is taken for each member, by transition-state theory at 250 °C and 10 Pa, so its sort can change along the series. No rate can exceed the gas's collisions with a site. A star marks what is bound to the surface, and an amorphous face is one small patch, whose sites may not be typical. A product can fall back until its by-product leaves, or until a further step uses it up, which is assumed to take a second. An H atom that splits off an arriving molecule on a metal is assumed not to return. This method's transition states missed our check against measurements: r²SCAN+rVV10 put 18 of 19, mostly of small molecules on silicon and metals, lower against the gas than experiments do, and was off by 0.38 eV on average (76% of their mean size, or 3.7 decades in a rate at 250 °C), and rev-vdW-DF2 by 0.30 eV (59%). A second check judged r²SCAN+rVV10's mean errors by pass marks that we fixed beforehand. Its measurements are mostly of small molecules, and its desorptions mostly of weakly bound ones, near 200 K. The 55 free-energy barriers to desorption from metals were 22% off, mostly too high, which passes, but is no better than guessing one value for all (rev-vdW-DF2 was 30% off, mostly too low, and misses). Without Au and Ag r²SCAN+rVV10's error is 32%, which would miss. The 31 on bare oxides and graphite were 18% off, which passes (rev-vdW-DF2 was 29% off, and misses). The 20 prefactors of desorption were 1.5 decades off, mostly too high, which only just passes, but is no better than guessing one value for all. The 16 free-energy barriers to a first reaction on metals were 26% off, mostly too low, which misses (rev-vdW-DF2 was 26% off, mostly too low, and misses). The 14 free-energy barriers to a layer's decomposition on metals were 51% off, mostly too high, which misses, and is no better than guessing one value for all (rev-vdW-DF2 was 50% off, and misses). The worst was four times too high, in a perfect layer that left its fragments no free site, and 3 more layers gave no value. The 10 chances that a precursor reacts at a collision were 4.2 decades off, too high in 8, which misses, and is no better than guessing one value for all (rev-vdW-DF2 was 4.0 decades off, too high in 8, and misses). About half of those references are our estimates from the dose that saturates a face, whereas the calculation is for its best site. The 12 chances that H₂ or CH₄ reacts at a collision with a metal were 1.6 decades off, too high in 12, which passes (rev-vdW-DF2 was 1.0 decades off, too high in 10, and passes). The 43 full layers' densities were 27% off, which misses. On metals the outcome was right for 42 of 43 molecules that react on heating, and 18 of 27 that leave whole, which misses. Another 5 of its slowest cases hadn't ended. No rate was checked for a precursor of Mo, Ru or Hf, on a native oxide, or for any precursor on a layer. These are calculated steps on ideal slabs, and no forecast of whether or where a film grows, even where the methods agree. A rule that we built on such steps called 22 of 50 published cases of selective deposition rightly (44%), where always saying “no selectivity” gets 25."], "members": [{"member": "amorphous HfO₂ with 6.7 OH per nm²", "note": "benzaldehyde → benzaldehyde*, bound by its C and its O.", "r²SCAN+rVV10": 0.58, "rev-vdW-DF2": 0.55, "optB88-vdW": 0.61, "HSE06-D3(BJ)": 0.59, "ωB97M-V": 0.66}, {"member": "amorphous SiO₂ with 4.1 OH per nm²", "note": "O–H* + benzaldehyde → O–(benzaldehyde·H)*.", "r²SCAN+rVV10": 1.45, "rev-vdW-DF2": 1.34, "optB88-vdW": 1.35, "HSE06-D3(BJ)": 1.52, "ωB97M-V": 1.54}, {"member": "amorphous Si₃N₄ with 4.3 NH₂ and 4.3 NH per nm²", "note": "benzaldehyde → C₇H₆O*, with new covalent bonds.", "r²SCAN+rVV10": 1.16, "rev-vdW-DF2": 1.11, "optB88-vdW": 1.23, "HSE06-D3(BJ)": 1.21, "ωB97M-V": 1.21}, {"member": "bare Cu(111)", "note": "benzaldehyde → C₇H₅O* + H*, by C–H scission.", "r²SCAN+rVV10": 1.07, "rev-vdW-DF2": 0.82, "optB88-vdW": 0.73}, {"member": "bare Mo(110)", "note": "benzaldehyde → C₇H₅O* + H*, by C–H scission.", "r²SCAN+rVV10": 0.72, "rev-vdW-DF2": 0.66, "optB88-vdW": 0.7}, {"member": "bare Ru(0001)", "note": "benzaldehyde → C₇H₅O* + H*, by C–H scission.", "r²SCAN+rVV10": 0.44, "rev-vdW-DF2": 0.46, "optB88-vdW": 0.54}, {"member": "bare W(110)", "note": "benzaldehyde → C₇H₅O* + H*, by C–H scission.", "r²SCAN+rVV10": 0.68, "rev-vdW-DF2": 0.62, "optB88-vdW": 0.66}, {"member": "methylated amorphous SiO₂ (a model of SiOCH), with 2.8 Si–CH₃ and 1.4 OH per nm²", "note": "O–H* + benzaldehyde → O–(benzaldehyde·H)*. The search for poses also met a reacted state (benzaldehyde → C₇H₆O(CH₃)*, with what it took from the face in brackets) at about -1.9 eV in r²SCAN+rVV10, below the bound molecule and every product on the surface that is given. No path to it is given, so the molecule may be held more firmly than these values and rates suggest.", "r²SCAN+rVV10": 1.57, "rev-vdW-DF2": 1.45, "optB88-vdW": 1.47, "HSE06-D3(BJ)": 1.65, "ωB97M-V": 1.74}]}]}